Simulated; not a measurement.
{"material": "Mo on AlGaAs₂(001)", "family": "semiconductors under one contact", "design": {"semiconductor": "AlGaAs2", "face": "(001)", "contact": "Mo"}, "name": "Mo on AlGaAs₂(001)", "semiconductor": "AlGaAs2", "semiconductor_face": "(001)", "contact": "Mo", "contact_structure": "bcc", "contact_space_group": "Im-3m", "spin": "none, so any magnetic order is left out", "terminating_element": null, "segregated_element": null, "method": "Periodic cells of alternating semiconductor and contact, each with two interfaces and its own orientation of the contact, which takes the strain. The learned potential PET-MAD chose each cell's endings and arrangement. Our DFT code then relaxed all but the semiconductor's middle in r²SCAN (PAW, 480 eV). A barrier joins r²SCAN's Fermi level to the bulk's HSE06 band edges through the electrostatic potential in that middle, with spin–orbit coupling in the valence edge. It and the interface energy are means of the cell's two interfaces. The interface energy is against the bulk semiconductor and the strained contact, whose strain energy is the learned potential's, at the chemical potentials given, which are in the middle of any range that is left free, and against the pure element for any added atoms. That with no reservoir has each cell at the potentials that favour it least, of those that the two crystals allow with the difference between the two mixed elements held as given. A relaxation has settled once its forces are under 0.12 eV/Å and the next step promises under 0.03 eV, or once they are under 0.35 eV/Å and two steps have gained under 0.03 eV.", "check_against_measurements": {"summary": "The calculated electron barriers were compared with 84 published values, for cleanly laid metals and a few silicides on 16 semiconductors, and their difference between two semiconductors under one contact was 0.42 eV off (root mean square), or 0.38 eV without two partly finished cases. Diamond, SiC, GaN and ZnO were then set aside, as their barriers had been 0.6 to 1.2 eV off in separate checks of changing the contact, and on the other eleven it was 0.30 eV off, against 0.58 eV for predicting none, with barriers that were 0.16 eV too low on average, and nearly 0.4 eV on ZnS, ZnTe and CdTe. The difference between two contacts on one III–V crystal was worse than predicting none, and so was that between two nitrides or other such compounds on Si or Ge. On Ge, counting a later comparison, six of the seven contacts that were calculated under 0.35 eV measure 0.49 to 0.60. The ordered alloys, InAs, GaSb, AlSb, AlP, BP, BAs, BeTe, CdSe, the polar faces of CdS, compound contacts on any of these but Si and Ge, hole barriers, interface energies and the effect of changing the face are unchecked.", "properties": {"electron barrier": {"bar": "missed, with an error in a change of 0.42 eV, against a bar of 0.40 and 1.50 for predicting no change, once two partly finished cases are counted", "least_change_taken_as_resolved": "0.45 eV"}}, "failed": {"a barrier's change between two contacts on one III–V crystal": "an error in a change of 0.22 eV, against a bar of 0.40 and 0.17 for predicting no change", "a barrier's change between two nitrides or other such compounds on Si or Ge": "an error in a change of 0.36 eV, against a bar of 0.40 and 0.26 for predicting no change"}}, "notes": ["arsenic's chemical potential is against its layers as r²SCAN relaxed them, which lie much further apart than in grey arsenic", "every interface is clean and at 0 K; the search lets the outer 3 to 4 Å of each crystal mix, which for a reactive metal can take up most or all of the contact, as that may be only 11 Å thick", "the search is short and can miss the lowest arrangement, and the barriers have no image lowering or band bending", "the k-mesh is shifted to leave out the zone's centre, so states at a band's very edge aren't sampled; a negative barrier means that the Fermi level lies in the band, and its size is rough", "VASP supplied the band edges' small steps from the k-mesh to the true extrema, and the spin–orbit shift", "the two mixed elements' chemical potentials differ as the energies of formation of AlAs and GaAs do, or as nearly as the contact allows", "AlGaAs₂ is an ordered crystal, which stands for the alloy with equal parts", "a parent compound's calculated gap is 0.2 to 0.4 eV too narrow, so this crystal's is probably narrower than the real alloy's"], "caution": "Some of these results are doubtful; see the notes after them.", "electron_barrier_eV": 0.98, "hole_barrier_eV": 0.76, "hse06_band_gap_eV": 1.74, "interface_energy_J_per_m2": 1.48, "interface_energy_with_no_reservoir_J_per_m2": 1.61, "values_are": "means over the cells", "cells_without_a_result": 0, "barrier_standard_error_eV": 0.08, "barrier_standard_error_is": "from the 0.14 eV by which such a contact's cells usually scatter", "chemical_potentials_against_the_elements_eV": {"Al": -0.79, "Ga": -0.45, "As": -0.45, "Mo": 0.0}, "cells": [{"contact_face": "(100)", "contact_strains_percent": [0.7, 0.7], "area_angstrom2": 80.6, "formula": "Al17As34Ga17Mo64", "electron_barrier_eV": 0.88, "hole_barrier_eV": 0.86, "interface_energy_J_per_m2": 1.44, "depth_of_the_deepest_atom_whose_bonding_differs_from_the_bulks_angstrom": 4.5, "k_mesh": [4, 4, 1], "largest_force_eV_per_angstrom": 0.028, "relaxation_settled": true, "thickest_mixed_layer_angstrom": 0.0, "contact_atoms": 64, "contact_atoms_over_3.6_angstrom_from_the_semiconductors": 32, "structure_from_the_learned_potential": {"lattice_angstrom": [[4.015, 8.029, 0.0], [-8.029, 4.015, 0.0], [-3.607, 0.419, 30.897]], "species": ["Mo", "Mo", "Mo", "Mo", "Mo", "Mo", "Mo", "Mo", "Mo", "Mo", "Mo", "Mo", "Mo", "Mo", "Mo", "Mo", "Mo", "Mo", "Mo", "Mo", "Mo", "Mo", "Mo", "Mo", "As", "As", "As", "As", "Ga", "Al", "Ga", "Al", "Ga", "Ga", "Ga", "As", "As", "As", "As", "As", "Al", "Al", "Al", "Al", "Al", "As", "As", "As", "As", "As", "Ga", "Ga", "Ga", "Ga", "Ga", "As", "As", "As", "As", "As", "Al", "Al", "Al", "Al", "Al", "As", "As", "As", "As", "As", "Ga", "Ga", "Ga", "Ga", "Ga", "As", "As", "As", "As", "As", "Al", "Al", "Al", "Al", "Ga", "Al", "As", "Ga", "As", "As", "As", "As", "Mo", "Mo", "Mo", "Mo", "Mo", "Mo", "Mo", "Mo", "Mo", "Mo", "Mo", "Mo", "Mo", "Mo", "Mo", "Mo", "Mo", "Mo", "Mo", "Mo", "Mo", "Mo", "Mo", "Mo", "Mo", "Mo", "Mo", "Mo", "Mo", "Mo", "Mo", "Mo", "Mo", "Mo", "Mo", "Mo", "Mo", "Mo", "Mo", "Mo"], "cartesian_positions_angstrom": [[0.082, 1.976, -13.011], [-1.929, 7.997, -12.97], [1.086, 9.008, -12.981], [-0.93, 4.98, -12.982], [2.085, 5.989, -12.982], [-2.929, 11.016, -12.976], [-4.942, 6.987, -12.975], [-3.939, 3.984, -12.923], [0.07, 7.019, -11.422], [-3.931, 8.976, -11.414], [-0.925, 10.022, -11.399], [-2.939, 5.977, -11.399], [3.103, 7.997, -11.391], [1.072, 3.98, -11.385], [-1.942, 2.964, -11.374], [-5.932, 5.002, -11.35], [-1.927, 7.998, -9.898], [2.092, 6.009, -9.886], [-0.949, 5.007, -9.886], [0.086, 1.975, -9.908], [-2.898, 10.99, -9.868], [1.075, 9.025, -9.85], [-4.932, 6.984, -9.822], [-3.93, 3.983, -9.611], [0.161, 6.837, -8.579], [-4.024, 9.16, -8.58], [-2.961, 6.014, -8.484], [-0.89, 9.986, -8.472], [-1.716, 3.008, -8.344], [-6.16, 4.972, -8.257], [3.12, 8.138, -8.292], [1.044, 3.87, -8.268], [-3.932, 4.015, -6.847], [-4.088, 7.602, -6.732], [0.062, 8.354, -6.689], [-6.124, 4.094, -5.738], [1.778, 4.0, -5.734], [2.239, 8.049, -5.71], [-1.802, 3.941, -5.704], [-2.022, 8.026, -5.543], [-2.007, 10.037, -4.256], [-6.022, 6.022, -4.256], [2.007, 6.022, -4.256], [-2.007, 2.007, -4.256], [-2.007, 6.022, -4.256], [0.0, 10.037, -2.844], [-4.015, 6.022, -2.844], [-4.015, 10.037, -2.844], [0.0, 2.007, -2.844], [0.0, 6.022, -2.844], [-4.015, 4.015, -1.422], [-4.015, 8.029, -1.422], [0.0, 0.0, -1.422], [0.0, 4.015, -1.422], [0.0, 8.029, -1.422], [-6.022, 4.015, 0.0], [2.007, 4.015, 0.0], [2.007, 8.029, 0.0], [-2.007, 4.015, 0.0], [-2.007, 8.029, 0.0], [-2.007, 10.037, 1.411], [-6.022, 6.022, 1.411], [2.007, 6.022, 1.411], [-2.007, 2.007, 1.411], [-2.007, 6.022, 1.411], [0.0, 10.037, 2.822], [-4.015, 6.022, 2.822], [-4.015, 10.037, 2.822], [0.0, 2.007, 2.822], [0.0, 6.022, 2.822], [-4.015, 4.015, 4.245], [-4.015, 8.029, 4.245], [0.0, 0.0, 4.245], [0.0, 4.015, 4.245], [0.0, 8.029, 4.245], [-6.021, 4.041, 5.64], [2.054, 4.077, 5.822], [1.978, 7.929, 5.792], [-2.021, 3.985, 5.635], [-2.003, 8.028, 5.59], [-2.54, 6.016, 6.82], [-1.532, 10.044, 6.859], [-6.411, 6.032, 7.076], [-1.724, 1.973, 7.032], [1.577, 7.308, 8.456], [2.36, 4.537, 8.432], [-4.374, 5.534, 8.548], [-0.338, 3.423, 8.698], [-3.672, 2.323, 8.613], [-7.62, 4.384, 8.76], [-2.74, 9.362, 8.821], [-1.315, 6.399, 8.835], [-1.588, 1.404, 9.95], [-6.411, 6.364, 9.981], [-5.52, 3.418, 10.065], [-2.591, 4.357, 10.062], [-4.558, 10.442, 10.14], [-3.514, 7.374, 10.105], [-0.525, 8.444, 10.1], [0.52, 5.398, 10.164], [-0.494, 3.386, 11.597], [1.474, 7.434, 11.636], [-5.511, 8.406, 11.646], [-7.561, 4.419, 11.624], [-4.545, 5.378, 11.629], [-2.504, 9.456, 11.641], [-3.516, 2.412, 11.64], [-1.543, 6.383, 11.653], [-1.515, 1.397, 13.184], [-6.548, 6.41, 13.189], [-5.536, 3.399, 13.193], [-2.514, 4.398, 13.198], [-3.53, 7.414, 13.209], [-0.513, 8.412, 13.208], [-4.533, 10.435, 13.226], [0.491, 5.396, 13.241], [-4.529, 5.409, 14.758], [-3.527, 2.392, 14.758], [-0.514, 3.396, 14.755], [-7.542, 4.405, 14.774], [-2.53, 9.419, 14.764], [-1.513, 6.409, 14.766], [1.496, 7.412, 14.762], [-5.538, 8.417, 14.771], [-6.54, 6.408, 16.363], [-5.535, 3.402, 16.368], [-2.524, 4.398, 16.369], [-1.52, 1.389, 16.374], [-4.528, 10.425, 16.373], [-3.526, 7.408, 16.363], [-0.518, 8.421, 16.371], [0.485, 5.411, 16.372]]}, "structure_relaxed_in_r2scan": {"lattice_angstrom": [[4.015, 8.029, 0.0], [-8.029, 4.015, 0.0], [-3.559, 0.377, 30.771]], "species": ["Mo", "Mo", "Mo", "Mo", "Mo", "Mo", "Mo", "Mo", "Mo", "Mo", "Mo", "Mo", "Mo", "Mo", "Mo", "Mo", "Mo", "Mo", "Mo", "Mo", "Mo", "Mo", "Mo", "Mo", "As", "As", "As", "As", "Ga", "Al", "Ga", "Al", "Ga", "Ga", "Ga", "As", "As", "As", "As", "As", "Al", "Al", "Al", "Al", "Al", "As", "As", "As", "As", "As", "Ga", "Ga", "Ga", "Ga", "Ga", "As", "As", "As", "As", "As", "Al", "Al", "Al", "Al", "Al", "As", "As", "As", "As", "As", "Ga", "Ga", "Ga", "Ga", "Ga", "As", "As", "As", "As", "As", "Al", "Al", "Al", "Al", "Ga", "Al", "As", "Ga", "As", "As", "As", "As", "Mo", "Mo", "Mo", "Mo", "Mo", "Mo", "Mo", "Mo", "Mo", "Mo", "Mo", "Mo", "Mo", "Mo", "Mo", "Mo", "Mo", "Mo", "Mo", "Mo", "Mo", "Mo", "Mo", "Mo", "Mo", "Mo", "Mo", "Mo", "Mo", "Mo", "Mo", "Mo", "Mo", "Mo", "Mo", "Mo", "Mo", "Mo", "Mo", "Mo"], "cartesian_positions_angstrom": [[0.064, 1.974, -12.95], [-1.95, 7.996, -12.938], [1.066, 8.999, -12.938], [-0.944, 4.976, -12.942], [2.065, 5.987, -12.951], [-2.954, 11.019, -12.935], [-4.964, 6.992, -12.933], [-3.958, 3.983, -12.901], [0.043, 7.01, -11.33], [-3.939, 8.982, -11.321], [-0.948, 10.007, -11.302], [-2.949, 5.981, -11.306], [3.082, 8.0, -11.326], [1.055, 3.976, -11.32], [-1.957, 2.97, -11.3], [-5.951, 4.989, -11.288], [-1.946, 7.985, -9.837], [2.064, 6.002, -9.908], [-0.975, 5.009, -9.876], [0.07, 1.974, -9.878], [-2.928, 10.98, -9.854], [1.022, 8.997, -9.852], [-4.923, 6.989, -9.819], [-3.951, 3.975, -9.646], [0.178, 6.803, -8.483], [-4.095, 9.174, -8.495], [-2.981, 5.978, -8.385], [-0.911, 10.0, -8.383], [-1.728, 2.983, -8.292], [-6.141, 4.997, -8.24], [3.112, 8.161, -8.234], [1.042, 3.886, -8.238], [-3.945, 3.982, -6.809], [-4.142, 7.586, -6.704], [0.047, 8.34, -6.638], [-6.15, 4.095, -5.738], [1.72, 4.004, -5.706], [2.268, 8.048, -5.715], [-1.793, 3.944, -5.702], [-2.058, 8.023, -5.524], [-2.007, 10.037, -4.256], [-6.022, 6.022, -4.256], [2.007, 6.022, -4.256], [-2.007, 2.007, -4.256], [-2.007, 6.022, -4.256], [0.0, 10.037, -2.844], [-4.015, 6.022, -2.844], [-4.015, 10.037, -2.844], [0.0, 2.007, -2.844], [0.0, 6.022, -2.844], [-4.015, 4.015, -1.422], [-4.015, 8.029, -1.422], [0.0, 0.0, -1.422], [0.0, 4.015, -1.422], [0.0, 8.029, -1.422], [-6.022, 4.015, 0.0], [2.007, 4.015, 0.0], [2.007, 8.029, 0.0], [-2.007, 4.015, 0.0], [-2.007, 8.029, 0.0], [-2.007, 10.037, 1.411], [-6.022, 6.022, 1.411], [2.007, 6.022, 1.411], [-2.007, 2.007, 1.411], [-2.007, 6.022, 1.411], [0.0, 10.037, 2.822], [-4.015, 6.022, 2.822], [-4.015, 10.037, 2.822], [0.0, 2.007, 2.822], [0.0, 6.022, 2.822], [-4.015, 4.015, 4.245], [-4.015, 8.029, 4.245], [0.0, 0.0, 4.245], [0.0, 4.015, 4.245], [0.0, 8.029, 4.245], [-6.026, 4.053, 5.619], [2.066, 4.085, 5.822], [1.981, 7.954, 5.822], [-2.032, 4.045, 5.594], [-1.998, 8.067, 5.573], [-2.563, 6.061, 6.816], [-1.525, 10.077, 6.878], [-6.532, 6.017, 7.043], [-1.624, 2.056, 6.957], [1.621, 7.21, 8.413], [2.422, 4.468, 8.449], [-4.408, 5.539, 8.497], [-0.269, 3.419, 8.61], [-3.606, 2.253, 8.538], [-7.628, 4.366, 8.75], [-2.764, 9.296, 8.765], [-1.283, 6.338, 8.806], [-1.55, 1.385, 10.052], [-6.417, 6.315, 10.056], [-5.473, 3.378, 10.062], [-2.591, 4.313, 10.07], [-4.524, 10.41, 10.164], [-3.489, 7.323, 10.133], [-0.52, 8.422, 10.106], [0.551, 5.363, 10.18], [-0.493, 3.346, 11.549], [1.501, 7.398, 11.585], [-5.495, 8.355, 11.602], [-7.522, 4.376, 11.572], [-4.504, 5.321, 11.583], [-2.487, 9.4, 11.58], [-3.504, 2.368, 11.584], [-1.509, 6.347, 11.594], [-1.488, 1.344, 13.196], [-6.516, 6.377, 13.196], [-5.519, 3.353, 13.198], [-2.488, 4.361, 13.197], [-3.504, 7.37, 13.207], [-0.488, 8.37, 13.2], [-4.514, 10.381, 13.212], [0.518, 5.36, 13.219], [-4.507, 5.366, 14.7], [-3.504, 2.353, 14.7], [-0.493, 3.355, 14.696], [-7.517, 4.362, 14.709], [-2.499, 9.379, 14.701], [-1.494, 6.367, 14.697], [1.52, 7.372, 14.701], [-5.512, 8.372, 14.711], [-6.514, 6.364, 16.339], [-5.514, 3.36, 16.339], [-2.495, 4.355, 16.329], [-1.492, 1.349, 16.339], [-4.5, 10.384, 16.345], [-3.505, 7.37, 16.334], [-0.493, 8.374, 16.333], [0.516, 5.365, 16.343]]}}, {"contact_face": "(110)", "contact_strains_percent": [4.0, -1.9], "area_angstrom2": 64.5, "formula": "Al16As36Ga17Mo54", "electron_barrier_eV": 1.02, "hole_barrier_eV": 0.71, "interface_energy_J_per_m2": 1.61, "rough_electron_barriers_at_the_semiconductors_upper_and_lower_faces_from_the_field_in_its_middle_eV": [0.8, 1.25], "k_mesh": [4, 4, 1], "largest_force_eV_per_angstrom": 0.049, "relaxation_settled": true, "thickest_mixed_layer_angstrom": 0.2, "contact_atoms": 54, "contact_atoms_over_3.6_angstrom_from_the_semiconductors": 32, "structure_from_the_learned_potential": {"lattice_angstrom": [[8.029, 0.0, 0.0], [0.0, 8.029, 0.0], [-2.648, 3.392, 37.478]], "species": ["Mo", "Mo", "Mo", "Mo", "Mo", "Mo", "Mo", "Mo", "Mo", "Mo", "Al", "Mo", "Mo", "Mo", "Mo", "Mo", "Mo", "Mo", "As", "As", "As", "As", "Al", "Ga", "Al", "Al", "As", "As", "As", "As", "Ga", "Ga", "Ga", "Ga", "As", "As", "As", "As", "Al", "Al", "Al", "Al", "As", "As", "As", "As", "Ga", "Ga", "Ga", "Ga", "As", "As", "As", "As", "Al", "Al", "Al", "Al", "As", "As", "As", "As", "Ga", "Ga", "Ga", "Ga", "As", "As", "As", "As", "Al", "Al", "Al", "Al", "As", "As", "As", "As", "Ga", "Ga", "Ga", "Ga", "As", "As", "Mo", "As", "As", "Mo", "Mo", "Mo", "Mo", "Mo", "Mo", "Mo", "Mo", "Mo", "Mo", "Mo", "Mo", "Mo", "Mo", "Mo", "Mo", "Mo", "Mo", "Mo", "Mo", "Mo", "Mo", "Mo", "Mo", "Mo", "Mo", "Mo", "Mo", "Mo", "Mo", "Mo", "Mo", "Mo", "Mo", "Mo", "Mo"], "cartesian_positions_angstrom": [[3.917, 1.27, -15.362], [1.331, 5.678, -15.33], [3.994, 6.608, -15.338], [6.617, 7.518, -15.298], [6.652, 2.158, -15.304], [3.978, 3.935, -15.303], [1.282, 3.024, -15.251], [6.661, 4.863, -15.237], [1.256, 0.35, -15.215], [5.212, 0.401, -13.214], [0.014, 6.523, -13.181], [5.239, 3.035, -13.197], [2.711, 4.877, -13.134], [2.719, 7.475, -13.13], [7.992, 3.814, -13.016], [7.961, 1.196, -12.986], [5.344, 5.732, -12.99], [2.659, 2.159, -12.985], [6.443, 7.829, -11.185], [1.646, 0.468, -11.154], [6.27, 4.003, -11.122], [1.65, 3.811, -11.106], [4.718, 1.824, -10.888], [2.957, 6.095, -10.757], [6.336, 5.941, -9.609], [1.682, 2.107, -9.337], [4.135, 6.066, -8.578], [3.953, 1.994, -8.532], [0.416, 6.002, -8.525], [7.555, 2.015, -8.429], [8.028, 8.01, -7.133], [4.028, 4.046, -7.123], [8.035, 4.023, -7.102], [4.016, 8.028, -7.076], [6.026, -0.02, -5.66], [6.018, 4.039, -5.664], [2.003, 0.004, -5.664], [2.029, 4.006, -5.671], [6.022, 6.022, -4.256], [6.022, 2.007, -4.256], [2.007, 6.022, -4.256], [2.007, 2.007, -4.256], [0.0, 6.022, -2.844], [0.0, 2.007, -2.844], [4.015, 6.022, -2.844], [4.015, 2.007, -2.844], [0.0, 0.0, -1.422], [0.0, 4.015, -1.422], [4.015, 0.0, -1.422], [4.015, 4.015, -1.422], [6.022, 0.0, 0.0], [6.022, 4.015, 0.0], [2.007, 0.0, 0.0], [2.007, 4.015, 0.0], [6.022, 6.022, 1.411], [6.022, 2.007, 1.411], [2.007, 6.022, 1.411], [2.007, 2.007, 1.411], [0.0, 6.022, 2.822], [0.0, 2.007, 2.822], [4.015, 6.022, 2.822], [4.015, 2.007, 2.822], [0.0, 0.0, 4.245], [0.0, 4.015, 4.245], [4.015, 0.0, 4.245], [4.015, 4.015, 4.245], [6.046, -0.017, 5.681], [6.02, 4.011, 5.667], [1.98, 0.024, 5.697], [2.012, 4.012, 5.674], [6.06, 2.005, 7.063], [1.935, 6.021, 7.068], [6.061, 6.003, 7.096], [1.992, 2.036, 7.126], [3.978, 6.11, 8.415], [4.063, 1.936, 8.48], [8.03, 5.675, 8.543], [8.003, 2.106, 8.589], [0.066, 7.903, 9.437], [4.025, 4.043, 9.644], [4.065, 8.0, 9.982], [7.905, 2.862, 11.094], [6.236, 7.948, 11.216], [1.909, 0.096, 11.214], [8.039, 5.713, 11.285], [2.283, 3.828, 11.366], [5.621, 4.693, 11.414], [1.417, 1.916, 13.145], [4.026, 0.162, 13.199], [4.028, 2.882, 13.289], [6.644, 6.453, 13.292], [3.998, 5.524, 13.323], [6.745, 1.162, 13.336], [6.77, 3.717, 13.392], [1.274, 4.699, 13.444], [1.305, 7.241, 13.445], [2.684, 1.068, 15.439], [5.328, 1.971, 15.468], [5.312, 7.359, 15.479], [5.336, 4.67, 15.488], [2.67, 3.721, 15.494], [8.004, 0.203, 15.513], [2.681, 6.445, 15.534], [0.03, 2.857, 15.569], [7.98, 5.543, 15.606], [4.01, 0.194, 17.721], [1.342, 7.329, 17.738], [6.662, 6.438, 17.745], [4.0, 2.864, 17.719], [1.334, 1.972, 17.738], [6.666, 1.078, 17.732], [4.002, 5.535, 17.738], [1.33, 4.663, 17.761], [6.67, 3.738, 17.752], [2.67, 1.082, 19.964], [8.002, 0.187, 19.965], [5.331, 7.323, 19.961], [2.669, 3.763, 19.96], [8.01, 2.852, 19.942], [5.34, 1.97, 19.967], [2.683, 6.451, 19.973], [7.99, 5.53, 19.978], [5.335, 4.647, 19.966]]}, "structure_relaxed_in_r2scan": {"lattice_angstrom": [[8.029, 0.0, 0.0], [0.0, 8.029, 0.0], [-2.634, 3.42, 37.454]], "species": ["Mo", "Mo", "Mo", "Mo", "Mo", "Mo", "Mo", "Mo", "Mo", "Mo", "Al", "Mo", "Mo", "Mo", "Mo", "Mo", "Mo", "Mo", "As", "As", "As", "As", "Al", "Ga", "Al", "Al", "As", "As", "As", "As", "Ga", "Ga", "Ga", "Ga", "As", "As", "As", "As", "Al", "Al", "Al", "Al", "As", "As", "As", "As", "Ga", "Ga", "Ga", "Ga", "As", "As", "As", "As", "Al", "Al", "Al", "Al", "As", "As", "As", "As", "Ga", "Ga", "Ga", "Ga", "As", "As", "As", "As", "Al", "Al", "Al", "Al", "As", "As", "As", "As", "Ga", "Ga", "Ga", "Ga", "As", "As", "Mo", "As", "As", "Mo", "Mo", "Mo", "Mo", "Mo", "Mo", "Mo", "Mo", "Mo", "Mo", "Mo", "Mo", "Mo", "Mo", "Mo", "Mo", "Mo", "Mo", "Mo", "Mo", "Mo", "Mo", "Mo", "Mo", "Mo", "Mo", "Mo", "Mo", "Mo", "Mo", "Mo", "Mo", "Mo", "Mo", "Mo", "Mo"], "cartesian_positions_angstrom": [[3.917, 1.221, -15.359], [1.326, 5.646, -15.337], [3.971, 6.579, -15.334], [6.607, 7.493, -15.319], [6.636, 2.129, -15.317], [3.96, 3.914, -15.304], [1.289, 2.993, -15.285], [6.636, 4.816, -15.245], [1.248, 0.312, -15.226], [5.214, 0.345, -13.237], [0.006, 6.512, -13.203], [5.204, 2.997, -13.199], [2.663, 4.884, -13.096], [2.685, 7.429, -13.09], [7.992, 3.79, -13.092], [7.941, 1.216, -13.013], [5.322, 5.689, -13.069], [2.68, 2.144, -13.065], [6.452, 7.949, -11.158], [1.662, 0.56, -11.172], [6.255, 4.011, -11.183], [1.616, 3.684, -11.15], [4.603, 1.803, -10.907], [2.398, 6.079, -10.477], [6.259, 5.974, -9.72], [1.668, 2.103, -9.251], [4.087, 6.056, -8.612], [3.966, 2.0, -8.515], [0.35, 6.018, -8.583], [7.518, 2.025, -8.427], [8.06, 8.048, -7.134], [4.062, 4.072, -7.125], [8.078, 4.008, -7.109], [4.039, 8.0, -7.089], [6.049, -0.025, -5.67], [6.052, 4.047, -5.672], [2.022, 0.001, -5.672], [2.053, 4.012, -5.675], [6.022, 6.022, -4.256], [6.022, 2.007, -4.256], [2.007, 6.022, -4.256], [2.007, 2.007, -4.256], [0.0, 6.022, -2.844], [0.0, 2.007, -2.844], [4.015, 6.022, -2.844], [4.015, 2.007, -2.844], [0.0, 0.0, -1.422], [0.0, 4.015, -1.422], [4.015, 0.0, -1.422], [4.015, 4.015, -1.422], [6.022, 0.0, 0.0], [6.022, 4.015, 0.0], [2.007, 0.0, 0.0], [2.007, 4.015, 0.0], [6.022, 6.022, 1.411], [6.022, 2.007, 1.411], [2.007, 6.022, 1.411], [2.007, 2.007, 1.411], [0.0, 6.022, 2.822], [0.0, 2.007, 2.822], [4.015, 6.022, 2.822], [4.015, 2.007, 2.822], [0.0, 0.0, 4.245], [0.0, 4.015, 4.245], [4.015, 0.0, 4.245], [4.015, 4.015, 4.245], [6.043, -0.003, 5.677], [6.018, 4.014, 5.666], [1.983, 0.028, 5.687], [2.014, 4.006, 5.666], [6.067, 2.01, 7.086], [1.924, 6.021, 7.056], [6.064, 6.015, 7.092], [1.991, 2.034, 7.137], [3.97, 6.103, 8.396], [4.062, 1.914, 8.49], [8.027, 5.658, 8.536], [8.013, 2.144, 8.629], [0.081, 7.903, 9.432], [4.06, 4.036, 9.64], [4.071, 7.965, 10.02], [7.898, 2.894, 11.136], [6.255, 7.945, 11.215], [1.912, 0.107, 11.225], [8.084, 5.734, 11.284], [2.326, 3.915, 11.393], [5.626, 4.788, 11.389], [1.401, 1.928, 13.21], [4.008, 0.162, 13.286], [3.983, 2.845, 13.328], [6.682, 6.448, 13.346], [4.016, 5.519, 13.341], [6.702, 1.162, 13.348], [6.711, 3.733, 13.392], [1.239, 4.692, 13.472], [1.31, 7.266, 13.46], [2.668, 1.082, 15.487], [5.338, 1.964, 15.501], [5.308, 7.346, 15.515], [5.321, 4.657, 15.513], [2.677, 3.72, 15.534], [8.001, 0.203, 15.526], [2.651, 6.437, 15.556], [0.015, 2.854, 15.565], [7.976, 5.534, 15.602], [3.997, 0.191, 17.722], [1.326, 7.331, 17.735], [6.662, 6.433, 17.742], [4.006, 2.86, 17.721], [1.321, 1.968, 17.742], [6.66, 1.078, 17.744], [3.998, 5.534, 17.74], [1.313, 4.658, 17.751], [6.671, 3.738, 17.745], [2.654, 1.088, 19.946], [7.995, 0.183, 19.954], [5.341, 7.313, 19.946], [2.661, 3.765, 19.936], [8.019, 2.85, 19.935], [5.333, 1.964, 19.943], [2.678, 6.455, 19.951], [8.004, 5.525, 19.966], [5.335, 4.642, 19.957]]}}, {"contact_face": "(211)", "contact_strains_percent": [4.0, -4.4], "area_angstrom2": 48.4, "formula": "Al12As27Ga12Mo38", "electron_barrier_eV": 1.03, "hole_barrier_eV": 0.71, "interface_energy_J_per_m2": 1.41, "k_mesh": [6, 4, 1], "largest_force_eV_per_angstrom": 0.073, "relaxation_settled": true, "thickest_mixed_layer_angstrom": 0.3, "contact_atoms": 38, "contact_atoms_over_3.6_angstrom_from_the_semiconductors": 20, "structure_from_the_learned_potential": {"lattice_angstrom": [[4.015, 4.015, 0.0], [-8.029, 4.015, 0.0], [0.188, -1.069, 36.336]], "species": ["Mo", "Mo", "Mo", "Mo", "Mo", "Mo", "Mo", "Mo", "Mo", "As", "Mo", "Mo", "As", "As", "Al", "Al", "Al", "As", "As", "As", "Ga", "Ga", "Ga", "As", "As", "As", "Al", "Al", "Al", "As", "As", "As", "Ga", "Ga", "Ga", "As", "As", "As", "Al", "Al", "Al", "As", "As", "As", "Ga", "Ga", "Ga", "As", "As", "As", "Al", "Al", "Al", "As", "As", "As", "Ga", "Ga", "Ga", "As", "As", "Mo", "Mo", "Mo", "As", "Mo", "Mo", "Mo", "Mo", "Mo", "Mo", "Mo", "Mo", "Mo", "Mo", "Mo", "Mo", "Mo", "Mo", "Mo", "Mo", "Mo", "Mo", "Mo", "Mo", "Mo", "Mo", "Mo", "Mo"], "cartesian_positions_angstrom": [[-4.16, 3.766, -14.976], [-2.168, 5.743, -14.971], [-1.182, 0.716, -14.853], [0.827, 2.744, -14.817], [-6.945, 3.908, -13.714], [-0.035, 4.977, -13.639], [-5.006, 5.91, -13.535], [-2.03, 2.864, -13.494], [-2.592, 5.387, -12.434], [-4.564, 3.374, -12.414], [0.184, 1.902, -12.339], [1.959, 3.988, -12.137], [-3.704, 7.498, -11.337], [-0.716, 4.022, -11.295], [-1.908, 1.652, -10.07], [1.981, 2.539, -9.927], [-2.041, 6.008, -9.893], [-3.943, 2.09, -8.613], [0.012, 1.984, -8.518], [-4.062, 5.976, -8.48], [-0.015, 4.047, -7.156], [-3.993, 8.021, -7.078], [-4.024, 4.002, -7.063], [-6.02, 4.0, -5.649], [1.992, 4.021, -5.693], [-1.994, 4.024, -5.681], [-2.007, 6.022, -4.256], [2.007, 2.007, -4.256], [-2.007, 2.007, -4.256], [0.0, 6.022, -2.844], [-4.015, 6.022, -2.844], [0.0, 2.007, -2.844], [-4.015, 4.015, -1.422], [0.0, 0.0, -1.422], [0.0, 4.015, -1.422], [-6.022, 4.015, 0.0], [2.007, 4.015, 0.0], [-2.007, 4.015, 0.0], [-2.007, 6.022, 1.411], [2.007, 2.007, 1.411], [-2.007, 2.007, 1.411], [0.0, 6.022, 2.822], [-4.015, 6.022, 2.822], [0.0, 2.007, 2.822], [-4.015, 4.015, 4.245], [0.0, 0.0, 4.245], [0.0, 4.015, 4.245], [-6.03, 4.022, 5.692], [1.999, 4.005, 5.68], [-1.991, 4.005, 5.657], [-1.974, 2.009, 7.067], [-2.009, 5.994, 7.069], [1.962, 2.02, 7.124], [-3.974, 2.059, 8.45], [-4.02, 5.98, 8.479], [-0.054, 1.912, 8.593], [0.079, 4.041, 9.839], [-4.468, 4.007, 9.953], [-7.538, 3.856, 10.015], [-1.517, 5.492, 11.422], [2.012, 2.482, 11.418], [-5.999, 3.866, 12.143], [0.602, 4.341, 12.419], [-3.921, 5.552, 12.425], [-1.404, 2.265, 12.486], [3.136, 3.756, 13.576], [-3.952, 2.704, 13.595], [1.005, 1.76, 13.707], [-1.93, 4.618, 13.777], [-4.793, 4.903, 14.876], [-2.754, 6.916, 14.904], [0.241, 3.88, 15.03], [-1.8, 1.857, 15.036], [-2.645, 4.02, 16.274], [2.418, 3.028, 16.212], [-0.633, 6.065, 16.215], [0.382, 1.022, 16.255], [-3.476, 6.215, 17.517], [-2.467, 1.173, 17.585], [-5.48, 4.211, 17.533], [-0.445, 3.189, 17.566], [-0.293, 0.346, 18.874], [-3.296, 3.368, 18.817], [1.715, 2.352, 18.87], [-1.305, 5.367, 18.829], [-1.123, 2.494, 20.193], [-4.17, 5.546, 20.173], [0.879, 4.53, 20.156], [-6.135, 3.536, 20.118]]}, "structure_relaxed_in_r2scan": {"lattice_angstrom": [[4.015, 4.015, 0.0], [-8.029, 4.015, 0.0], [0.158, -1.069, 36.301]], "species": ["Mo", "Mo", "Mo", "Mo", "Mo", "Mo", "Mo", "Mo", "Mo", "As", "Mo", "Mo", "As", "As", "Al", "Al", "Al", "As", "As", "As", "Ga", "Ga", "Ga", "As", "As", "As", "Al", "Al", "Al", "As", "As", "As", "Ga", "Ga", "Ga", "As", "As", "As", "Al", "Al", "Al", "As", "As", "As", "Ga", "Ga", "Ga", "As", "As", "As", "Al", "Al", "Al", "As", "As", "As", "Ga", "Ga", "Ga", "As", "As", "Mo", "Mo", "Mo", "As", "Mo", "Mo", "Mo", "Mo", "Mo", "Mo", "Mo", "Mo", "Mo", "Mo", "Mo", "Mo", "Mo", "Mo", "Mo", "Mo", "Mo", "Mo", "Mo", "Mo", "Mo", "Mo", "Mo", "Mo"], "cartesian_positions_angstrom": [[-4.165, 3.774, -14.968], [-2.153, 5.742, -14.961], [-1.172, 0.733, -14.868], [0.848, 2.744, -14.829], [-6.953, 3.888, -13.681], [-0.011, 4.993, -13.625], [-5.005, 5.923, -13.542], [-2.005, 2.868, -13.524], [-2.558, 5.441, -12.394], [-4.5, 3.439, -12.386], [0.201, 1.923, -12.358], [2.008, 3.991, -12.165], [-3.648, 7.599, -11.243], [-0.693, 4.029, -11.295], [-1.883, 1.629, -10.075], [1.976, 2.449, -9.993], [-2.066, 5.991, -9.844], [-3.945, 2.083, -8.609], [0.016, 1.992, -8.502], [-4.098, 5.955, -8.469], [-0.019, 4.051, -7.144], [-4.001, 8.012, -7.075], [-4.031, 3.982, -7.046], [-6.03, 3.997, -5.643], [1.988, 4.022, -5.689], [-2.0, 4.024, -5.674], [-2.007, 6.022, -4.256], [2.007, 2.007, -4.256], [-2.007, 2.007, -4.256], [0.0, 6.022, -2.844], [-4.015, 6.022, -2.844], [0.0, 2.007, -2.844], [-4.015, 4.015, -1.422], [0.0, 0.0, -1.422], [0.0, 4.015, -1.422], [-6.022, 4.015, 0.0], [2.007, 4.015, 0.0], [-2.007, 4.015, 0.0], [-2.007, 6.022, 1.411], [2.007, 2.007, 1.411], [-2.007, 2.007, 1.411], [0.0, 6.022, 2.822], [-4.015, 6.022, 2.822], [0.0, 2.007, 2.822], [-4.015, 4.015, 4.245], [0.0, 0.0, 4.245], [0.0, 4.015, 4.245], [-6.028, 4.022, 5.684], [2.001, 4.014, 5.666], [-1.988, 4.015, 5.648], [-1.963, 2.017, 7.056], [-1.991, 6.0, 7.076], [1.976, 2.026, 7.11], [-3.95, 2.082, 8.466], [-4.015, 5.979, 8.479], [-0.035, 1.932, 8.579], [0.109, 4.053, 9.829], [-4.387, 4.021, 10.012], [-7.509, 3.867, 10.002], [-1.613, 5.472, 11.341], [2.01, 2.504, 11.425], [-6.017, 3.849, 12.167], [0.562, 4.344, 12.422], [-3.96, 5.512, 12.446], [-1.464, 2.225, 12.452], [3.137, 3.753, 13.591], [-3.982, 2.704, 13.59], [0.965, 1.75, 13.684], [-1.925, 4.628, 13.749], [-4.799, 4.896, 14.887], [-2.778, 6.925, 14.916], [0.232, 3.88, 15.024], [-1.819, 1.867, 15.024], [-2.644, 4.031, 16.266], [2.401, 3.029, 16.193], [-0.631, 6.066, 16.211], [0.386, 1.036, 16.245], [-3.479, 6.218, 17.499], [-2.476, 1.186, 17.553], [-5.491, 4.217, 17.527], [-0.461, 3.19, 17.552], [-0.31, 0.34, 18.847], [-3.315, 3.372, 18.809], [1.699, 2.361, 18.845], [-1.322, 5.368, 18.808], [-1.153, 2.501, 20.157], [-4.185, 5.548, 20.158], [0.859, 4.527, 20.121], [-6.162, 3.526, 20.082]]}}], "notes_on_the_results": {"notes": ["in cells 2 and 3 the two interfaces together are rich in the semiconductor's anions, as the search could choose among a face's endings and add atoms; a real contact with fewer to draw on could have another barrier", "the search could add or remove atoms at the chemical potentials given, as if from a reservoir, and the interface energy includes what that gained; had the two crystals been their only source, with pure elements left over or the alloy's proportions shifted, the same cells would give 1.61 J/m², or less if those elements reacted in turn", "along (001) this ordered alloy is a stack of pure planes, and the search tried only three of each face's four endings, so which parent compound's layer meets the contact, and a surplus of up to a plane, may come from that limit or from only a slight preference"]}, "run_times": ["structure search with the learned potential PET-MAD, 5 runs (89 to 152 atoms): 370 to 627 s each on 16 vCPUs (AMD EPYC, Intel Xeon).", "r²SCAN relaxation in our DFT code, 3 runs (89 to 132 atoms): 113 to 297 s each on 16 vCPUs (AMD EPYC).", "r²SCAN single point in our DFT code (132 atoms): 617 s on 16 vCPUs (AMD EPYC).", "r²SCAN single point in our DFT code, 2 runs (89 to 123 atoms): 100 to 137 s each on 16 vCPUs (AMD EPYC)."]}